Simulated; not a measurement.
{"property": "core-level binding energies and their shifts (XPS)", "surface": "amorphous SiO₂ with 4.1 OH per nm²", "species": "SiMe3F (fluorotrimethylsilane), adsorbed whole. No atom of it is within bonding distance of the surface. It accepts 1 hydrogen bond.", "structure_from": "r²SCAN+rVV10 in our DFT code relaxed it, after a search with a learned potential. It's the lowest structure found in which the adsorbate stays whole, and its reactions, which may lead lower, weren't searched for. In that functional it lies at -0.85 eV from the clean slab and the free adsorbate.", "series": ["Core levels after adsorption of trimethylsilyl compounds, Me3SiX, on amorphous SiO₂ with 4.1 OH per nm², changing the group X", "Core levels after adsorption of SiMe3F on hydroxylated amorphous oxides, changing the oxide", "Core levels after adsorption of SiMe3F on hydroxylated SiO₂, changing its form and face", "Core levels after adsorption of SiMe3F on the metals, nitrides and oxides that meet in selective deposition, changing the surface"], "slab": "The slab was cut from a glass that the learned potential PET-MAD-S 1.6 quenched from the melt, and that r²SCAN+rVV10 relaxed to zero stress. Its lower part is held, and the cut bonds there are capped with H or OH. That potential chose which silanols to condense, and annealed the top, and r²SCAN+rVV10 then chose among several forms. Here its cell has 60 O, 30 Si, 21 H, 3 C and F in all, on 1.45 nm², which makes 0.69 of the added species per nm². This is one patch of 1.5 nm² of one glass, whose sites differ from each other and from other patches'. It has strained small rings, and hollows about 5 Å deep. The clean face is metastable, as a rearranged form of a slab of 101 atoms lies about 1.6 eV lower in r²SCAN+rVV10.", "definition": "A binding energy is the energy that takes one electron out of that atom's core shell, with the other electrons relaxed and the nuclei held, as in the main line of an X-ray photoelectron spectrum (XPS). It counts from the clean face's vacuum level, with the substrate's own lines held where they are on the clean face, as spectra are aligned in practice. A measured spectrum counts from the sample's Fermi level, and so lies several eV lower, so it's the distances between the lines here, the substrate's included, that compare with one. A shift is this line less the other, so that a positive one is a higher binding energy. Its initial-state part is the change in the depth of the shell's Kohn–Sham level without a hole, and its final-state part is the rest, which is negative where the hole is better screened. Satellites, multiplets and vibrations are left out.", "method": "Plane-wave PAW DFT in VASP 6.6.1, in r²SCAN, HSE06 and PBEsol, all on that one structure, with a cutoff of 450 eV, real-space projectors, Gaussian smearing of 0.05 eV, the Γ point, and the Coulomb kernel cut off across the vacuum. The PAW files are O, Si_GW, H, C and F. Each energy is the difference of two self-consistent total energies, with and without the hole (ΔSCF). The hole is spherical and has no spin, and the rest of the core is frozen. The runs have no spin. The electron leaves the slab. Our own classical correction turns the thin slab, with a hole in every cell, into a thick solid with one hole. It treats the hole as a charge in a layered dielectric (after Komsa and Pasquarello, Phys. Rev. Lett. 110, 095505, 2013), whose permittivity is the slab's own answer to a field in r²SCAN. With a hole the bands' fillings are held, with few or no empty bands, so VASP's warnings of too few bands and of their order are expected. The energy is minimised until a step gains under 3 meV, or for at most 16 steps (twice, if those still gain over 30), in PBEsol from the ground state's orbitals, and then in each other functional from the last one's. That aims at the state which grows out of the ground state, though where the hole pulls an empty level down, electrons can drift into it. Charges are Bader's, from critic2, and count the hole's own. They're only a rough guide to a shift, since a hole makes its atom's basin swell, and the border between two atoms of one element moves easily. So a species' gain of Bader electrons overstates what the hole draws from the slab, most of all where its atom is bonded to the surface. A bond here is a distance within about 0.4 Å of the sum of two covalent radii.", "scale": "The calculation gives only differences, so each functional is made to match one measured line of each element, which no shift depends on: Si 2p3/2 at 107.1 eV in SiH4 gas (our estimate from the 107.3 eV that Ozaki et al., 2016 give for Si 2p, which we take for the doublet's centre); F 1s at 694.31 eV in HF gas (as given by Beach, 1985); C 1s at 290.84 eV in CH4 gas (as given by Wang and Chong, 2025); O 1s at 539.9 eV in H2O gas (as given by Ozaki et al., 2016).", "known_errors": "Our lab check was on OH, water and small molecules on oxides, half of them on TiO₂. r²SCAN missed 14 measured shifts between two lines of one element in one sample by 0.30 eV on average, or 11% of their mean size (HSE06 by 0.31 eV and PBEsol by 0.29 eV), and by 1.1 at most, and had the right sign in 14 of the 14 of 0.2 eV or more. It missed 4 distances between lines of unlike elements by 0.34 eV on average, or 0.16% (HSE06 by 0.26 eV and PBEsol by 0.53 eV), and by 0.5 at most. That met our own marks. It had no case like this one, with such a species on this sort of substrate, so these values' errors may be larger. On the molecules by which we chose the PAW files, r²SCAN's shifts differed on average from those of all-electron PySCF, whose whole core relaxes, by 0.18 eV for Si (7%; 6 molecules; 0.11 eV in the final-state part alone), 0.03 eV for F (3%; 8 molecules; 0.01 eV in the final-state part alone), 0.05 eV for C (1%; 10 molecules; 0.03 eV in the final-state part alone) and 0.03 eV for O (2%; 8 molecules; 0.05 eV in the final-state part alone). In tests on a few insulators and semiconductors, a line moved by 0.03 eV on average and 0.16 at most with the holes twice as far apart, at the same coverage (21 holes, in PBEsol); by 0.03 eV on average and 0.10 at most with a thicker slab (9 holes, in PBEsol); by 0.01 eV on average and 0.08 at most with a finer k-mesh (15 holes, in PBEsol); by 0.03 eV on average and 0.13 at most with a cutoff of 600 eV and exact projectors (9 holes, in r²SCAN). Between our thin slabs of one compound, the distance of the substrate's own lines from each other varies by up to about 0.4 eV (0.7 in SrTiO₃). No shift of a surface species from a free molecule was checked against measurements, and such a one also has the error of the face's vacuum level. The lines are for this coverage, and include the field of the species in the other cells. In three PBEsol tests outside metals, a quarter of the coverage moved a line by 0.14 to 0.37 eV, or 14 to 27% of the species' change to the vacuum level. A line also depends on its structure: bonds 0.02 Å shorter moved one molecule's Hf 4f by 0.22 eV.", "substrate": {"about": "Its own lines are of a hole on one atom near the clean slab's middle, which is only 5 Å under its outermost atoms, moved by their initial-state shifts to the mean of that element's atoms there.", "binding_energy_eV": {"Si 2p3/2": {"r²SCAN": 108.86, "HSE06": 108.91, "PBEsol": 108.59}, "O 1s": {"r²SCAN": 538.2, "HSE06": 538.17, "PBEsol": 538.16}}, "standard_deviation_of_those_atoms'_levels_in_r²SCAN_eV": {"Si": 0.18, "O": 0.16}, "electronic_permittivity_in_the_slab's_middle_in_r²SCAN": 2.3, "change_of_the_vacuum_level_from_the_clean_face's_in_r²SCAN_eV": -0.11}, "lines": [{"line": "Si 2p3/2", "atom": "Si1", "which_is": "Si in SiMe3F (which has no bond to the surface), bonded to F and 3 C", "atoms_like_it_with_itself": 1, "bond_lengths_ang": {"F": [1.65], "C": [1.85, 1.85, 1.85]}, "height_over_the_clean_face's_outermost_heavy_atom_ang": -0.3, "binding_energy_eV": {"r²SCAN": 106.59, "HSE06": 106.62, "PBEsol": 106.5}, "shifts": [{"from": "the substrate's own line", "eV": {"r²SCAN": -2.27, "HSE06": -2.29, "PBEsol": -2.09}, "initial-state_part_in_r²SCAN_eV": -2.17, "final-state_part_in_r²SCAN_eV": -0.1}, {"from": "free SiMe3F's Si bonded to F and 3 C", "eV": {"r²SCAN": -0.46, "HSE06": -0.47, "PBEsol": -0.52}, "initial-state_part_in_r²SCAN_eV": 0.31, "final-state_part_in_r²SCAN_eV": -0.77}], "in_r²SCAN": {"bader_charge_without_and_with_the_hole_e": [2.91, 2.13], "species'_gain_of_bader_electrons_with_the_hole": 0.05, "correction_for_the_hole's_images_already_included_eV": 2.33}}, {"line": "F 1s", "atom": "F2", "which_is": "F in SiMe3F (which has no bond to the surface), bonded to Si", "atoms_like_it_with_itself": 1, "bond_lengths_ang": {"Si": [1.65]}, "hydrogen_bonds": ["accepted from O, 1.92 Å from the H"], "height_over_the_clean_face's_outermost_heavy_atom_ang": -0.6, "binding_energy_eV": {"r²SCAN": 691.7, "HSE06": 691.6, "PBEsol": 691.6}, "shifts": [{"from": "free SiMe3F's F bonded to Si", "eV": {"r²SCAN": -0.16, "HSE06": -0.18, "PBEsol": -0.24}, "initial-state_part_in_r²SCAN_eV": 0.82, "final-state_part_in_r²SCAN_eV": -0.98}], "in_r²SCAN": {"bader_charge_without_and_with_the_hole_e": [-0.87, -0.05], "species'_gain_of_bader_electrons_with_the_hole": 0.06, "correction_for_the_hole's_images_already_included_eV": 2.3}}, {"line": "C 1s", "atom": "C3", "which_is": "C in SiMe3F (which has no bond to the surface), bonded to 3 H and Si", "atoms_like_it_with_itself": 3, "bond_lengths_ang": {"H": [1.09, 1.09, 1.09], "Si": [1.85]}, "height_over_the_clean_face's_outermost_heavy_atom_ang": -0.6, "binding_energy_eV": {"r²SCAN": 289.33, "HSE06": 289.35, "PBEsol": 289.32}, "shifts": [{"from": "free SiMe3F's C bonded to 3 H and Si", "eV": {"r²SCAN": -0.8, "HSE06": -0.81, "PBEsol": -0.86}, "initial-state_part_in_r²SCAN_eV": 0.02, "final-state_part_in_r²SCAN_eV": -0.82}], "in_r²SCAN": {"bader_charge_without_and_with_the_hole_e": [-0.78, -1.44], "species'_gain_of_bader_electrons_with_the_hole": 0.05, "range_of_the_like_atoms'_initial-state_shifts_from_this_one_eV": [0.0, 0.07], "correction_for_the_hole's_images_already_included_eV": 2.29}}], "agreement_of_the_functionals": {"shifts_whose_sign_they_agree_on": 4, "shifts_whose_sign_they_disagree_on": 0, "their_mean_span": "0.10 eV, or 11% of the shifts' mean size"}, "clean_face's_top_atoms'_binding_energies_in_r²SCAN_eV": ["Si bonded to 4 O, 1.7 Å deep: 108.88"], "structure": {"about": "In Å, with z along the outward normal. The atoms with lines are numbered, and the rest of the species and the slab's nearest atoms follow.", "cell_ang": [[12.048, 0.0, 0.0], [-0.184, 12.041, 0.0], [0.0, 0.0, 23.0]], "atoms": ["Si1 0.00 0.00 0.00", "F2 -1.50 0.63 -0.23", "C3 -0.19 -1.83 -0.25", "H -0.98 -2.23 0.39", "H 0.74 -2.35 0.00", "H -0.44 -2.06 -1.28", "C 1.14 0.78 -1.23", "H 0.85 0.56 -2.26", "H 1.19 1.86 -1.11", "H 2.15 0.38 -1.09", "C 0.47 0.44 1.74", "H 0.52 1.52 1.88", "H 1.46 0.03 1.96", "H -0.23 0.03 2.46", "H -3.39 0.64 0.14", "O -13.42 -2.30 -3.65", "H -7.81 -0.51 0.21", "O -9.12 -3.49 -0.91", "O -1.62 0.36 -3.23", "O -4.22 1.11 -0.01", "O -8.24 -1.45 -2.34", "O -12.41 -4.63 -2.60", "O -8.14 -1.43 0.31", "O -1.34 2.99 -2.17", "O -8.23 3.14 -0.47", "O 0.82 2.81 -4.28", "O -6.96 0.85 -0.25", "Si -13.36 -3.93 -3.72", "Si -2.13 1.91 -3.11", "Si -4.15 2.38 -1.01", "O -7.42 1.83 -2.69", "O -4.08 -3.27 -0.11", "Si -7.98 -2.35 -0.98", "Si -7.10 2.22 -1.13", "O -3.15 3.55 -0.44", "O -3.64 1.93 -2.50", "H -8.33 4.07 -0.71", "O -10.61 -5.57 -0.92"]}, "run_times": ["the ground state of a slab in VASP, in PBEsol and then r²SCAN and then HSE06, with its answer to a field (115 atoms): 944 s on 16 vCPUs (AMD EPYC).", "a core hole of a slab in VASP, in PBEsol and then r²SCAN and then HSE06, 3 runs (115 atoms): 467 to 641 s each on 16 vCPUs (AMD EPYC)."]}